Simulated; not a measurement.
{"formula": "CuFeCrO4", "space_group": "P4_122", "property": "electric field gradients and quadrupole couplings", "method": {"name": "r²SCAN+U (U = 3 eV on Cu, 2.5 eV on Fe and 1 eV on Cr)", "program": "dft", "known_error": "In our tests on 74 crystals, none a known magnet or with a U, 83 quadrupole couplings lay typically 10% from the measured ones, but small ones can be far off, and in four salts with nearly degenerate d orbitals Fe's Mössbauer splittings were mostly 1.6 to 3 times too large."}, "notes": ["The gradients are for atoms at rest. Vzz is the tensor's principal value of largest size. A coupling is the size of eQVzz/h, for the isotope's tabulated quadrupole moment Q (Stone, IAEA, INDC(NDS)-0833, 2021). A site's number counts its element's sites in the structure's order.", "The gradients are those of the magnetic state, whose order, uneven filling of the orbitals or slight distortion can give a site a gradient or an asymmetry that the structure's symmetry forbids. Where it makes a site's atoms differ, the largest is given. An NQR line leaves out the hyperfine field of that order, which would split it.", "The remaining notes are on the crystal's structure and ground state.", "In our tests on ten oxides and oxychlorides of divalent Cu, the gap in r²SCAN with a U missed measured ones by 0.4 eV on average, and was from 1.0 too narrow to 0.4 too wide.", "r²SCAN+U can choose the wrong magnetic order, or give one to a crystal that really has none.", "Where Cu is beyond divalent, the gap and the moments can be false: r²SCAN with a U gave both to LaCuO₃, whose films are paramagnetic metals (Wang et al., arXiv:2504.07369, 2025)."], "caution": "Some of these results are doubtful; see the notes after them.", "values": {"sites": {"Cu": {"Vzz_1e21_V_per_m2": -22.7, "asymmetry": 0.05, "Vzz_axis": "along c", "isotope": "63Cu", "quadrupole_coupling_size_MHz": 121, "highest_NQR_line_MHz": 60.3}, "Fe": {"Vzz_1e21_V_per_m2": -2.41, "asymmetry": 0.64}, "Cr": {"Vzz_1e21_V_per_m2": 3.52, "asymmetry": 0.33, "isotope": "53Cr", "quadrupole_coupling_size_MHz": 12.8, "highest_NQR_line_MHz": 6.51}, "O1": {"Vzz_1e21_V_per_m2": -4.05, "asymmetry": 0.9, "isotope": "17O", "quadrupole_coupling_size_MHz": 2.51, "highest_NQR_line_MHz": 0.674}, "O2": {"Vzz_1e21_V_per_m2": 2.63, "asymmetry": 0.5, "isotope": "17O", "quadrupole_coupling_size_MHz": 1.63, "highest_NQR_line_MHz": 0.468}}}, "structure": {"cell": {"a": 5.807, "c": 8.614}, "sites": [["Cu", "4a", 0, 0.2459, 0], ["Fe", "4c", 0.2521, 0.2521, 0.375], ["Cr", "4b", 0.5, 0.2462, 0], ["O", "8d", 0.0202, 0.2551, 0.7396], ["O", "8d", 0.2551, 0.4854, 0.9857]], "relaxed_in": "r²SCAN+U (U = 3 eV on Cu, 2.5 eV on Fe and 1 eV on Cr)", "starting_structure": "a calculated one from the Open Quantum Materials Database"}, "ground_state": {"method": "r²SCAN+U", "program": "dft", "energy_above_hull_meV_per_atom": 25, "magnetic_order": "ferrimagnetic"}, "notes_on_the_results": {"notes": ["By Löwdin's projections, Cu's d orbitals hold 9.27 electrons, and dxy + dx²−y² − (dxz + dyz)/2 − dz² is −0.67, with z along the axis of Vzz. These counts move charge from anions to cations, so they compare only between sites with like neighbours, and to about 0.03 electron. A positive imbalance makes Vzz more positive, but uneven p orbitals, which aren't counted, often outweigh it.", "Where the asymmetry is near 1, Vzz's sign and axis say little.", "The remaining notes are on the crystal's structure and ground state.", "The electrons with a U may settle in several states, and this is the lowest that a search found in this cell."]}, "run_times": {"this_property": ["r²SCAN+U single point with electric field gradients (28 atoms, 150 k-points, spin-polarised): 1.7 min on 16 vCPUs (Intel Xeon).", "r²SCAN+U single point (28 atoms, 150 k-points, spin-polarised): 48 s on 16 vCPUs (AMD EPYC).", "Together these used 39 vCPU-minutes."]}}